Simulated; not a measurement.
{"property": "hyperfine couplings of a paramagnetic defect, as ESR and ENDOR would see them", "host": "polar orthorhombic HfO₂", "formula": "HfO2", "defect": "F on a site of O next to Y on a site of Hf", "symbol": "F_O–Y_Hf", "charge": 1, "spin_S": "1/2", "lies_on": "site 1 of O's 2 kinds (3 Hf at a mean 2.10 Å in the crystal)", "method": "Every coupling is calculated by DFT, and not measured, in the plane-wave PAW program VASP 6.6.1 (a patched build), with the tensors as in Szász, Hornos, Marsman and Gali (Phys. Rev. B 88, 075202). Each is under its method's name: the screened hybrid HSE06; DD-PBE0, an unscreened hybrid with a share of 1/ε∞ = 0.212 of exact exchange (with ε∞ from r²SCAN in our DFT code); the meta-GGA r²SCAN; or the GGA PBEsol. With less exact exchange a trapped carrier tends to spread further. The cell has 144 sites, on r²SCAN's lattice from our DFT code, with the Γ point alone, a cutoff of 400 eV and the PAW files F, Hf_sv, O and Y_sv. The starting structure and the spin came from an earlier search over sites, shapes and spins, in r²SCAN and HSE06 in our DFT code. HSE06 relaxed it at that spin, aiming at forces under 0.05 eV/Å. Each method was then made self-consistent at that one structure and spin, from HSE06's orbitals. The contact term includes VASP's perturbative term for the core's polarisation at F and O, which VASP finds with a GGA's potential in every method. It leaves out the frozen core's polarisation at Hf and Y. No quadrupole coupling is given for Hf, as the field gradient there depends too much on the PAW file or on spin–orbit coupling. The calculation is scalar-relativistic, with no spin–orbit coupling, and so has no g shift and no orbital term. It has no vibrations either. Nuclear spins, moments and abundances are from EasySpin's table, after Stone (IAEA INDC(NDS)-0658 and 0650).", "lab_check": "For nuclei other than transition-metal guests' own, the method passed its check against 73 measured couplings of 45 centres: HSE06's median error in a coupling's size was 7%, with 65 within 30%. DD-PBE0's was 7%, r²SCAN's 10% and PBEsol's 19%. HSE06's median error in 16 measured quadrupole couplings' sizes was 8%, and 58 of 71 centres had the point group of their source's model. Signs weren't checked, and many of the measured values were read from abstracts or from others' tables. Another 8 measured centres have no finished calculation.", "known_error": "In tests in HSE06 on a few centres, the largest coupling of the atom with the most spin changed by up to 7% in a cell twice as large (5 centres, in SiC, AlN, Si₃N₄ and HfO₂), by up to 3% with a higher cutoff and finer grids (9 centres), and by under 1% when relaxed further (10). In the first two of those tests, weaker couplings changed by up to 11% and 6%. All of those were at the Γ point. For five more centres in smaller cells of InGaZnO₄, In₂O₃ and ZnO, three of them at a mean-value point, the higher cutoff and finer grids changed none by over 4%. In narrower gaps the spin reaches further, and the errors are larger: for Se⁺ in Si, in PBEsol, 512 sites on a mesh changed the nearest Si's coupling by about 20%, and a weaker one by over a factor of two. Each PAW file was tested on a few small radicals or free ions, against all-electron X2C in PySCF in the same functional, with the coupling's operator by our own code. Each isotope below has VASP's error in a for the worst test with s-like spin, and for the worst with pure p or d spin, whose a comes from polarisation alone, where there was such a test. Those errors are percentages of the all-electron HSE06 value, and a positive one lies on the side away from zero. With p or d spin, much of r²SCAN's and PBEsol's difference from HSE06 in a is this error in the core's treatment, so b and the atoms' spins compare the functionals more fairly. The field gradients weren't tested in that way. Quadrupole couplings of B, Zn, Ga, Ge and In may be somewhat off. Searching 61 defects again, with three times the random moves, found a lower state at 7 of their 183 stable charges (4%).", "definitions": "Couplings are for H = S·A·I, with the state's whole spin S, and include the sign of the isotope's magnetic moment. The isotropic part a is the contact term. The axial part b is half of the dipolar principal value of largest size, so an axial tensor has a + 2b along its axis and a − b across it. At g = 2, 28.0 MHz splits a line by 1 mT. Vzz is the electric field gradient's principal value of largest size, and η is |Vxx − Vyy|/|Vzz|. In the methods other than HSE06, b and Vzz are from the principal values whose axes lie nearest to HSE06's. An atom's spin is the net spin, in electrons, of all the space that is nearer to it than to any other atom, so a vacancy's is shared among its neighbours. The parts by angular momentum are those within its PAW sphere, which misses much of a diffuse orbital and can take in some of a neighbour's. Places are in Å from the defect's middle. They and the axes are in the Cartesian frame of the primitive cell below. A small v is a vacancy.", "notes": ["In the search for starts this host's cell held electrons even around isovalent Zr, so a weakly held electron may be partly the host's own."], "structure_in_HSE06": {"in_words": "One Y lies on a 7-fold site of Hf, with 6 O at 2.19 to 2.36 Å and 1 F at 2.20 Å. One F lies on a 3-fold site of O, with 2 Hf at 2.18 to 2.23 Å, 1 Y at 2.20 Å and 6 O at 2.40 to 2.74 Å. Those two atoms are 2.20 Å apart.", "atoms_as_element_x_y_z_spin": ["Y 0.44 -0.93 0.38 0.00", "F -0.44 0.93 -0.38 0.00", "Hf 0.12 1.91 -2.24 0.00", "O -1.00 -1.90 1.73 0.00", "O 1.57 -2.31 -0.93 0.00", "Hf -2.28 1.91 0.41 0.00", "O 2.20 0.21 -0.41 0.01", "O 1.70 -2.24 1.72 0.00", "O -1.20 -1.88 -0.91 0.00", "O 1.13 0.28 2.29 0.68", "O -1.16 3.16 -0.88 0.00", "O -3.01 0.17 -0.33 0.00", "O -1.52 0.79 2.11 0.04", "O 1.44 2.83 -0.89 0.00", "O -1.64 0.85 -2.83 0.00", "O 0.95 0.16 -2.84 0.00", "O 3.46 0.80 2.19 0.25"]}, "spin_on_all_atoms_by_element": {"HSE06": {"F": 0.0, "Hf": -0.04, "O": 1.04, "Y": 0.0}, "DD-PBE0": {"F": 0.0, "Hf": -0.03, "O": 1.04, "Y": 0.0}, "r²SCAN": {"F": 0.0, "Hf": -0.04, "O": 1.04, "Y": 0.0}, "PBEsol": {"F": 0.0, "Hf": -0.03, "O": 1.03, "Y": 0.0}}, "isotopes": {"¹⁹F": {"I": "1/2", "γ/2π_MHz/T": 40.078, "natural_abundance_percent": 100.0, "tests_on_radicals": {"with s-like spin": {"all_electron_a_in_HSE06_MHz": 999, "VASP's_error_percent": {"HSE06": -1, "r²SCAN": 7, "PBEsol": 0}}, "with pure p spin": {"all_electron_a_in_HSE06_MHz": 153, "VASP's_error_percent": {"HSE06": 32, "r²SCAN": 205, "PBEsol": 59}}, "VASP's_error_in_b_in_HSE06_percent": 1}}, "⁸⁹Y": {"I": "1/2", "γ/2π_MHz/T": -2.095, "natural_abundance_percent": 100.0, "tests_on_radicals": {"with pure d spin": "none", "with s-like spin": {"all_electron_a_in_HSE06_MHz": -782, "VASP's_error_percent": {"HSE06": 3, "r²SCAN": 4, "PBEsol": 3}}, "VASP's_error_in_b_in_HSE06_percent": 8}}, "¹⁷O": {"I": "5/2", "γ/2π_MHz/T": -5.774, "Q_barn": -0.0256, "natural_abundance_percent": 0.038, "tests_on_radicals": {"with s-like spin": {"all_electron_a_in_HSE06_MHz": -275, "VASP's_error_percent": {"HSE06": 3, "r²SCAN": 15, "PBEsol": 6}}, "with pure p spin": {"all_electron_a_in_HSE06_MHz": -58.8, "VASP's_error_percent": {"HSE06": 5, "r²SCAN": 69, "PBEsol": 19}}, "VASP's_error_in_b_in_HSE06_percent": 2}}, "¹⁷⁷Hf": {"I": "7/2", "γ/2π_MHz/T": 1.728, "Q_barn": 3.37, "natural_abundance_percent": 18.6, "tests_on_radicals": {"with pure d spin": "none", "with s-like spin": {"all_electron_a_in_HSE06_MHz": 511, "VASP's_error_percent": {"HSE06": 10, "r²SCAN": 10, "PBEsol": 12}}, "VASP's_error_in_b_in_HSE06_percent": -7}}}, "about_the_shells": "No symmetry was imposed on the runs. The approximate point group has those of the crystal's operations that keep the nearby atoms within 0.07 Å (0.2 Å in a flexible network, if its bonds match), and the main spins and their couplings within 15%, in HSE06 or on a mesh if one was run. Spins and tensors are averaged over it, since the supercell and its k-point often have less symmetry than the defect. Where they split like nuclei by more than that, the group found is too low. A shell is the nuclei of one element that lie about as far from the defect's middle and whose principal values match within about 5% of the largest, by symmetry or by chance. Its values are their mean, and its place, neighbours and axis are those of one of them. Only the defect's own atoms, those with the most spin and the most strongly coupled are given, and none that lies nearly as close to the defect's image in the next cell. The values are for one frozen structure, whose spin can be gathered on fewer atoms than ESR finds. A real centre that hops or tunnels between like distortions shows their average, and one on another of the host's sites may differ.", "approximate_point_group": "C1", "shells": [{"nucleus": "¹⁹F", "count": 1, "role": "the defect's own", "place_Å": "-0.44 0.93 -0.38", "from_the_nearest_atom_with_the_most_spin_Å": 3.16, "neighbours": "2 Hf at 2.18 to 2.23 Å, 1 Y at 2.20 Å and 1 O at 2.40 Å", "spin_on_each_atom": {"HSE06": -0.001, "DD-PBE0": -0.001, "r²SCAN": -0.001, "PBEsol": 0.0}, "isotropic_a_MHz": {"HSE06": -0.93, "DD-PBE0": -0.8, "r²SCAN": -0.37, "PBEsol": 0.95}, "core's_part_of_a_in_HSE06_MHz": 0.03, "axial_b_MHz": {"HSE06": 1.53, "DD-PBE0": 1.49, "r²SCAN": 1.32, "PBEsol": 1.44}, "principal_values_in_HSE06_MHz": [-3.03, 2.13, -1.9], "axis_of_b_in_HSE06": "0.38 -0.28 0.88"}, {"nucleus": "⁸⁹Y", "count": 1, "role": "the defect's own", "place_Å": "0.44 -0.93 0.38", "from_the_nearest_atom_with_the_most_spin_Å": 2.36, "neighbours": "6 O at 2.19 to 2.36 Å and 1 F at 2.20 Å", "spin_on_each_atom": {"HSE06": -0.002, "DD-PBE0": -0.002, "r²SCAN": -0.003, "PBEsol": -0.002}, "spin_in_its_sphere_in_HSE06": {"s": -0.001, "d": -0.004}, "isotropic_a_MHz": {"HSE06": 1.85, "DD-PBE0": 1.75, "r²SCAN": 1.8, "PBEsol": 1.37}, "axial_b_MHz": {"HSE06": -0.52, "DD-PBE0": -0.53, "r²SCAN": -0.53, "PBEsol": -0.52}, "principal_values_in_HSE06_MHz": [2.44, 2.31, 0.81], "axis_of_b_in_HSE06": "0.17 0.49 0.86"}, {"nucleus": "¹⁷O", "count": 1, "role": "the one with the most spin in HSE06", "place_Å": "1.13 0.28 2.29", "neighbours": "2 Hf at 2.12 to 2.17 Å, 1 Y at 2.36 Å and 1 O at 2.39 Å", "spin_on_each_atom": {"HSE06": 0.678, "DD-PBE0": 0.655, "r²SCAN": 0.579, "PBEsol": 0.464}, "spin_in_its_sphere_in_HSE06": {"s": 0.011, "p": 0.562}, "isotropic_a_MHz": {"HSE06": -50.2, "DD-PBE0": -45.6, "r²SCAN": -77.7, "PBEsol": -23.9}, "core's_part_of_a_in_HSE06_MHz": 89.6, "axial_b_MHz": {"HSE06": -105, "DD-PBE0": -101, "r²SCAN": -90.3, "PBEsol": -70.2}, "principal_values_in_HSE06_MHz": [-260, 55.2, 53.9], "axis_of_b_in_HSE06": "0.83 0.51 -0.21", "quadrupole_coupling_eQVzz/h_MHz": {"HSE06": -11.5, "DD-PBE0": -11.1, "r²SCAN": -9.48, "PBEsol": -6.96}, "η_in_HSE06": 0.13}, {"nucleus": "¹⁷O", "count": 1, "place_Å": "3.46 0.80 2.19", "from_the_nearest_atom_with_the_most_spin_Å": 2.39, "neighbours": "3 Hf at 2.04 to 2.28 Å", "spin_on_each_atom": {"HSE06": 0.248, "DD-PBE0": 0.259, "r²SCAN": 0.267, "PBEsol": 0.259}, "spin_in_its_sphere_in_HSE06": {"s": 0.006, "p": 0.217}, "isotropic_a_MHz": {"HSE06": -34.3, "DD-PBE0": -32.1, "r²SCAN": -44.4, "PBEsol": -19.8}, "core's_part_of_a_in_HSE06_MHz": 35.2, "axial_b_MHz": {"HSE06": -41.0, "DD-PBE0": -42.5, "r²SCAN": -43.4, "PBEsol": -40.1}, "principal_values_in_HSE06_MHz": [-116, 7.12, 6.36], "axis_of_b_in_HSE06": "0.99 -0.09 -0.12", "quadrupole_coupling_eQVzz/h_MHz": {"HSE06": -4.06, "DD-PBE0": -4.21, "r²SCAN": -4.11, "PBEsol": -3.73}, "η_in_HSE06": 0.52}, {"nucleus": "¹⁷O", "count": 1, "place_Å": "-1.52 0.79 2.11", "from_the_nearest_atom_with_the_most_spin_Å": 2.7, "neighbours": "3 Hf at 2.09 to 2.17 Å", "spin_on_each_atom": {"HSE06": 0.042, "DD-PBE0": 0.045, "r²SCAN": 0.06, "PBEsol": 0.069}, "spin_in_its_sphere_in_HSE06": {"s": 0.001, "p": 0.038}, "isotropic_a_MHz": {"HSE06": -7.21, "DD-PBE0": -6.83, "r²SCAN": -10.2, "PBEsol": -5.04}, "core's_part_of_a_in_HSE06_MHz": 6.28, "axial_b_MHz": {"HSE06": -7.57, "DD-PBE0": -7.98, "r²SCAN": -10.1, "PBEsol": -10.9}, "principal_values_in_HSE06_MHz": [-22.3, 0.49, 0.23], "axis_of_b_in_HSE06": "0.90 -0.42 -0.07", "quadrupole_coupling_eQVzz/h_MHz": {"HSE06": 0.9, "DD-PBE0": 0.88, "r²SCAN": 0.9, "PBEsol": 0.92}, "η_in_HSE06": 0.56}, {"nucleus": "¹⁷⁷Hf", "count": 1, "place_Å": "2.77 -0.94 3.00", "from_the_nearest_atom_with_the_most_spin_Å": 2.17, "neighbours": "7 O at 2.04 to 2.22 Å", "spin_on_each_atom": {"HSE06": -0.018, "DD-PBE0": -0.017, "r²SCAN": -0.016, "PBEsol": -0.011}, "spin_in_its_sphere_in_HSE06": {"s": -0.001, "p": -0.001, "d": -0.018}, "isotropic_a_MHz": {"HSE06": -20.3, "DD-PBE0": -19.6, "r²SCAN": -18.9, "PBEsol": -14.7}, "axial_b_MHz": {"HSE06": 0.71, "DD-PBE0": 0.68, "r²SCAN": 0.59, "PBEsol": 0.42}, "principal_values_in_HSE06_MHz": [-21.7, -20.3, -18.9]}, {"nucleus": "¹⁷⁷Hf", "count": 1, "place_Å": "0.04 1.97 2.96", "from_the_nearest_atom_with_the_most_spin_Å": 2.12, "neighbours": "7 O at 2.09 to 2.23 Å", "spin_on_each_atom": {"HSE06": -0.01, "DD-PBE0": -0.01, "r²SCAN": -0.011, "PBEsol": -0.008}, "spin_in_its_sphere_in_HSE06": {"s": -0.001, "p": -0.001, "d": -0.01}, "isotropic_a_MHz": {"HSE06": -18.8, "DD-PBE0": -18.0, "r²SCAN": -17.9, "PBEsol": -13.6}, "axial_b_MHz": {"HSE06": -0.66, "DD-PBE0": -0.61, "r²SCAN": -0.57, "PBEsol": -0.4}, "principal_values_in_HSE06_MHz": [-20.2, -18.3, -18.0], "axis_of_b_in_HSE06": "-0.62 0.71 0.33"}, {"nucleus": "¹⁷⁷Hf", "count": 1, "place_Å": "5.33 1.86 2.94", "from_the_nearest_atom_with_the_most_spin_Å": 4.54, "neighbours": "7 O at 2.03 to 2.28 Å", "spin_on_each_atom": {"HSE06": 0.001, "DD-PBE0": 0.001, "r²SCAN": 0.0, "PBEsol": 0.0}, "spin_in_its_sphere_in_HSE06": {"p": 0.001, "d": -0.001}, "isotropic_a_MHz": {"HSE06": 2.81, "DD-PBE0": 2.62, "r²SCAN": 1.78, "PBEsol": 1.36}, "axial_b_MHz": {"HSE06": 2.04, "DD-PBE0": 2.1, "r²SCAN": 2.02, "PBEsol": 1.96}, "principal_values_in_HSE06_MHz": [6.89, 0.86, 0.69], "axis_of_b_in_HSE06": "0.80 0.42 0.43"}], "agreement_between_methods": {"about": "Each is against HSE06. The overlap is 1 − Σ|s − s′|/Σ(|s| + |s′|) over all atoms, and is 1 where their spins are the same. The counts and the mean are over the shells above that have a principal value of 5 MHz or more in HSE06, and the mean is of the changes' sizes, in the principal value whose axis lies nearest to that of HSE06's largest. DD-PBE0 has nearly HSE06's share of exact exchange in this host, so their agreement is little test.", "DD-PBE0": {"overlap_of_the_atoms'_spins": 0.98, "shells_with_the_same_sign_of_a": "6 of 6", "same_strongest_shell": true, "mean_change_in_the_largest_principal_value_percent": 3}, "r²SCAN": {"overlap_of_the_atoms'_spins": 0.9, "shells_with_the_same_sign_of_a": "6 of 6", "same_strongest_shell": true, "mean_change_in_the_largest_principal_value_percent": 13}, "PBEsol": {"overlap_of_the_atoms'_spins": 0.8, "shells_with_the_same_sign_of_a": "6 of 6", "same_strongest_shell": true, "mean_change_in_the_largest_principal_value_percent": 25}}, "host_crystal": {"space_group": "Pca2_1", "primitive_cell_Å": ["0.0000 5.0301 0.0000", "0.0000 0.0000 5.0588", "5.2461 0.0000 0.0000"], "supercell_matrix": [[-2, 1, -1], [1, -2, -1], [-1, -2, 1]], "nearest_image_Å": 12.4}, "run_times": ["a rough start in PBEsol or PBEsol+U, an HSE06 relaxation, and the couplings in HSE06 and then in the three other methods, in VASP (144 atoms): 6,634 s on 16 vCPUs (AMD EPYC)."]}